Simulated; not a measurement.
{"formula": "Li3NiAl2O6", "space_group": "P-1", "property": "effective masses", "method": {"name": "r²SCAN+U without spin–orbit coupling or phonons, as the bare bands' conductivity masses, averaged over each edge's carriers at 300 K", "program": "The DFT code and BoltzTraP2 26.3.1"}, "notes": ["A carrier's mass is the harmonic mean over directions.", "The distance to the next band is the least at one k-point, among the states within 0.1 eV of the edge.", "The moments are held in their order, which a real crystal may have lost at 300 K. Another order, even of nearly the same energy, can halve or double a heavy mass.", "These masses can depend strongly on the U, and with the same U two codes differed by a quarter in one of our tests. Real carriers in such a crystal may hop as small polarons, which are left out.", "The remaining notes are on the crystal's structure and ground state.", "In our tests on oxides, the gap in r²SCAN with a U missed measured ones by 0.5 eV on average, and was about as often too wide as too narrow.", "r²SCAN+U can choose the wrong magnetic order, or give one to a crystal that really has none."], "caution": "Some of these results are doubtful; see the notes after them.", "values": {"electron_mass_mₑ": 6.9, "electron_masses_by_direction_mₑ": {"at 4° from [1−10]": 2.8, "at 30° from [110]": 18, "at 15° from the normal to the ab plane": 40}, "electron_density_of_states_mass_mₑ": 10, "effective_density_of_conduction_states_at_300_K_per_cm3": 8.4e+20, "distance_to_the_next_conduction_band_of_its_spin_eV": 1.44, "hole_mass_mₑ": 2.5, "hole_masses_by_direction_mₑ": {"at 9° from the normal to the bc plane": 1.1, "at 15° from c": 4.3, "at 19° from the normal to the ac plane": 11}, "hole_density_of_states_mass_mₑ": 3.6, "effective_density_of_valence_states_at_300_K_per_cm3": 1.7e+20, "distance_to_the_next_valence_band_of_its_spin_eV": 0.94}, "structure": {"cell": {"a": 2.832, "b": 4.977, "c": 7.376, "alpha": 72.03, "beta": 80.35, "gamma": 89.36}, "sites": [["Li", "1a", 0, 0, 0], ["Li", "2i", 0.33, 0.0005, 0.3353], ["Ni", "1e", 0.5, 0.5, 0], ["Al", "2i", 0.1755, 0.5043, 0.6658], ["O", "2i", 0.1179, 0.7282, 0.8314], ["O", "2i", 0.2533, 0.2845, 0.4936], ["O", "2i", 0.395, 0.7122, 0.1782]], "relaxed_in": "r²SCAN+U (U = 2.4 eV on Ni)", "starting_structure": "a guess, made by putting other elements into another crystal's structure, and relaxing or resizing it with learned potentials"}, "ground_state": {"method": "r²SCAN+U", "program": "dft", "energy_above_hull_meV_per_atom": 2, "magnetic_order": "antiferromagnetic"}, "notes_on_the_results": {"notes": ["The gap of these bands, 0.99 eV, is well under HSE06's, 2.52, but HSE06 can overstate the gaps of such compounds, so either may be the nearer.", "The magnetic cell is twice as large as the crystal's primitive cell. That folds the bands, so the next band can be the same one, brought from another wavevector."], "on_the_method": {"known_error": "We have no test on magnets or on bands as narrow as its electrons', whose masses depend strongly on the functional and the U, and whose real carriers often hop as small polarons."}}, "run_times": {"this_property": ["r²SCAN+U single point with band energies, 6 runs (24 atoms, 240 k-points, spin-polarised): from 24 s to 65 s (both of those: bands at 320 k-points) on 16 vCPUs, summing to 3.9 min.", "BoltzTraP2, band interpolation and Boltzmann transport (24 atoms, 4 bands, 665 irreducible k-points): 10 s on 4 vCPUs (Intel Xeon).", "Together these used 63 vCPU-minutes."]}}